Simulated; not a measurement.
{"formula": "ScIn5", "space_group": "Cmmm", "property": "orbital make-up of the electronic states", "method": {"name": "r²SCAN, with Löwdin's projections of the states", "program": "our DFT code", "known_error": "In our tests on 61 crystals, our DFT code and VASP agreed within 0.05 eV on a centre and 1 point on a share nine times in ten, but another choice of orbitals often changes a share by 10 to 60% of itself, and typically moves a centre by 0.1 eV, or by 0.3 for an early metal's d and 0.7 for a metal's p."}, "notes": ["Our DFT code projects the states on free atoms' orbitals, made orthogonal by Löwdin's method, and our own script averages over energy, so counts and shares are approximate.", "A shell's centre is the mean energy of the middle 80% of its filled states, over all its element's atoms, and its marks are the means around their 10% and 90% points. Its count includes its share of the bonds, so a formally empty shell has one too.", "Energies are from the Fermi level, and states are counted down to −17 eV. A shell may have gaps between its marks, so its centre is a mean and needn't be a level. Weight in a distant band can pull a mark far out, and the centre too.", "Densities of states are of both spins, and are converged to about 5%, except beside narrow peaks and in dips. Those at the Fermi level are averaged over about 0.1 eV, so beside a steep edge they take in its tail.", "The rest of the states lies in shells that aren't named, such as most elements' outer s, or in no orbital, as between the atoms. Most metals' empty p shells aren't projected on, so their neighbours' counts and shares take in part of that weight.", "The d shell of Sc is wide enough to take in part of the neighbours' states, so its weight in the filled states and at the Fermi level can be too high.", "These states are calculated without spin–orbit coupling, which would split In 5p."], "structure": {"cell": {"a": 4.445, "b": 14.652, "c": 4.412}, "sites": [["Sc", "2a", 0, 0, 0], ["In", "2c", 0.5, 0, 0.5], ["In", "4i", 0, 0.345, 0], ["In", "4j", 0, 0.1667, 0.5]], "relaxed_in": "r²SCAN", "starting_structure": "a calculated one from the Alexandria database"}, "values": {"filled_shells": {"Sc 3d": {"electrons_per_atom": 2.0, "centre_eV": -1.67, "lower_mark_eV": -5.1, "upper_mark_eV": -0.2}, "In 5s": {"electrons_per_atom": 1.2, "centre_eV": -5.19, "lower_mark_eV": -8.8, "upper_mark_eV": -1.3}, "In 5p": {"electrons_per_atom": 1.9, "centre_eV": -3.47, "lower_mark_eV": -7.8, "upper_mark_eV": -0.6}}, "states_at_the_fermi_level_per_eV_per_atom": 0.52, "mean_states_per_eV_per_atom_in_ranges_from_the_fermi_level": {"−1.5 to 0 eV": 0.47, "−0.3 to 0 eV": 0.55, "0 to 0.3 eV": 0.5, "0 to 1.5 eV": 0.64}, "shares_at_the_fermi_level_percent": {"In 5p": 47, "Sc 3d": 31, "In 5s": 18, "the rest": 4}, "states_at_the_fermi_level_per_eV_per_atom_of_its_element": {"Sc 3d": 0.97, "In 5s": 0.11, "In 5p": 0.29}}, "ground_state": {"method": "r²SCAN", "program": "our DFT code", "energy_above_hull_meV_per_atom": 82, "magnetic_order": "none"}, "notes_on_the_results": {"notes": ["Within 1.5 eV of the Fermi level the density of states, per eV and atom and averaged over about 0.1 eV, is highest (0.80) at +1.35 eV. Within 1.5 eV of the Fermi level it is lowest (0.37) at −0.75 eV."]}, "run_times": {"this_property": ["Our DFT code, r²SCAN single point with density of states (6 atoms, 8×8×8 k-mesh, 3,840-point k-mesh for the density of states): 27 s on 16 vCPUs (Intel Xeon)."]}}